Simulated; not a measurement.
{"title": "A matched pair for the selective deposition of Mo: MoOCl₄, with no inhibitor, on NH-covered TaN and on SiO₂", "precursor": "MoOCl₄ [tetrachlorooxomolybdenum]", "co-reactant": "H₂ [hydrogen]", "series": ["Selective deposition: MoOCl₄ [tetrachlorooxomolybdenum], with no inhibitor, on two surfaces. The first is each member in turn, and the second is amorphous SiO₂ with 4.1 OH per nm²", "Selective deposition: each precursor, with no inhibitor, on two surfaces. The first is θ-TaN(0001), with a full layer of NH in the places of the next N, and the second is amorphous SiO₂ with 4.1 OH per nm²"], "method": "Plane-wave PAW DFT, on periodic slabs. Learned potentials quenched any glass and proposed the poses and paths, and r²SCAN+rVV10 refined the lowest, so it gives the structures, bond lengths and charges. The other functionals' energies are single points on those structures, with hybrids only where the slab has a gap. A lower pose or path may exist, and only a few sorts of first reaction were searched.", "known_errors": "Such calculations failed our test of whether they predict a measured selectivity. A kinetic rule, which we fixed beforehand, turned their energies into a call of growth on one surface, on the other, or with no selectivity. It was right for 22 of 50 published cases (44%), where always saying “no selectivity” is right for 25. Of the 25 selective cases it got 6 and had 3 backwards, and it called 9 of the other 25 selective. Where all the functionals agreed it was right for 19 of 38. On 24 further cases it got 11, as does that same guess. This tests the slabs, the energies and that rule together, and says nothing of any one energy's accuracy. The simpler comparisons of rates that are given here weren't tested themselves, and neither they nor the methods' agreement should be read as a forecast of whether or where a film grows. Each surface is one small, ideal patch, which is taken to stay as it is. A rate is that of the most reactive site that was found, however scarce, so a face with few such sites can seem as reactive as one with many. Steps, grain boundaries, dirt, later reactions, the precursor's decomposition in the gas and the growth of nuclei are left out, so a ratio of first steps' rates isn't a film's selectivity. This method's transition states missed our check against measurements: r²SCAN+rVV10 put 18 of 19, mostly of small molecules on silicon and metals, lower against the gas than experiments do, and was off by 0.38 eV on average (76% of their mean size, or 3.7 decades in a rate at 250 °C), and rev-vdW-DF2 by 0.30 eV (59%). A second check judged r²SCAN+rVV10's mean errors by pass marks that we fixed beforehand. Its measurements are mostly of small molecules, and its desorptions mostly of weakly bound ones, near 200 K. The 55 free-energy barriers to desorption from metals were 22% off, mostly too high, which passes, but is no better than guessing one value for all (rev-vdW-DF2 was 30% off, mostly too low, and misses). Without Au and Ag r²SCAN+rVV10's error is 32%, which would miss. The 31 on bare oxides and graphite were 18% off, which passes (rev-vdW-DF2 was 29% off, and misses). The 20 prefactors of desorption were 1.5 decades off, mostly too high, which only just passes, but is no better than guessing one value for all. The 16 free-energy barriers to a first reaction on metals were 26% off, mostly too low, which misses (rev-vdW-DF2 was 26% off, mostly too low, and misses). The 14 free-energy barriers to a layer's decomposition on metals were 51% off, mostly too high, which misses, and is no better than guessing one value for all (rev-vdW-DF2 was 50% off, and misses). The worst was four times too high, in a perfect layer that left its fragments no free site, and 3 more layers gave no value. The 10 chances that a precursor reacts at a collision were 4.2 decades off, too high in 8, which misses, and is no better than guessing one value for all (rev-vdW-DF2 was 4.0 decades off, too high in 8, and misses). About half of those references are our estimates from the dose that saturates a face, whereas the calculation is for its best site. The 12 chances that H₂ or CH₄ reacts at a collision with a metal were 1.6 decades off, too high in 12, which passes (rev-vdW-DF2 was 1.0 decades off, too high in 10, and passes). The 43 full layers' densities were 27% off, which misses. On metals the outcome was right for 42 of 43 molecules that react on heating, and 18 of 27 that leave whole, which misses. Another 5 of its slowest cases hadn't ended. No rate was checked for a precursor of Mo, Ru or Hf, on a native oxide, or for any precursor on a layer. The SiO₂ slab isn't in its lowest form. The values here count from the slab as it was prepared, unless they say otherwise.", "definitions": "Energies are electronic ones, in eV, with no zero-point term. A binding energy, a top and a reaction energy count from the surface and the molecule apart, and are negative where they lie lower. A reaction's top is its highest saddle, or what stands in for one, and its products may lie higher still. Its barrier is that top above the whole molecule's bound state, as it's given. No barrier was searched between that state and the gas or a path's start, so the desorption barrier is taken as the binding's size. A reaction's values are those of the site where its path was followed, and its product may lie lower at another. A table of the fastest reaction's rates takes each method's own fastest at each temperature. A star marks what is bound to the surface, and ·H a molecule or ligand that has taken up a hydrogen.", "rates": {"about": "Rates are by transition-state theory, from each named method's energies on r²SCAN+rVV10's structures, with a value for each temperature. The spread is the range of the methods' logarithms. rev-vdW-DF2 and optB88-vdW are close kin, so their agreement shows little. Gases are ideal, with their translation, rigid rotation, symmetry number and spin. Calculated vibrations are r²SCAN+rVV10's harmonic ones, of the whole molecule and of the surface's light atoms that it engages. A small imaginary one counts as real, and any under 50 cm⁻¹ is raised to that. Estimated vibrations come from a rule of ours, which turns a gas's rigid motions into soft vibrations and is fitted to calculated ones, so their prefactors are only typical ones. On 919 calculated states, most of them outside that fit, it misses the free energy's thermal part by 12% on average (about 13-fold in a rate at 280 °C), and by far more with bulky ligands, so it's shifted to match a like calculated state where there is one. Where H₂ meets a precursor's fragment, the estimate for a top or an added product is instead the median of the like calculated ones, which misses those by 7% on average. Every site is taken to cover 0.2 nm², to match the calculated one, to ignore its neighbours and to trap each molecule that strikes it while it's empty. Desorption follows from that by detailed balance. “At once” marks a constant over kT/h, about 10¹³ s⁻¹, where this theory fails and no spread is given. A reaction's rate is how fast an unreacted site is converted for good, if that were its only reaction. A product can fall back until its by-product leaves, or until a further step uses it up, which is assumed to take a second. Only the time that a site spends unreacted is counted, so a rate can exceed that step's. The rate includes the wait for a molecule, so it can't exceed the collisions, and methods that all reach that limit may still differ on the barrier. Tunnelling, other conformers and a weakly bound molecule's free gliding are left out, so the spread isn't the whole error. These are single steps on an ideal face, and not rates of growth.", "celsius": [250, 400, 550], "pressures_Pa": {"precursor": 10, "co-reactant": 100}}, "surfaces": {"NH-covered TaN": {"is": "θ-TaN(0001), with a full layer of NH in the places of the next N", "note": "θ-TaN has the structure of WC, and isn't the usual hexagonal phase, ε. Barrier films are mostly cubic or amorphous. The full, ordered layer is an idealised ending.", "work_function_eV": {"r²SCAN+rVV10": 2.92}}, "SiO₂": {"is": "amorphous SiO₂ with 4.1 OH per nm²", "note": "This is one patch of 1.5 nm² of one glass, whose sites differ from each other and from other patches'. It has strained small rings, and hollows about 5 Å deep.", "slab's_band_edges_from_the_vacuum_eV": {"r²SCAN+rVV10": {"highest_filled": -8.15, "lowest_empty": -1.93}, "HSE06-D3(BJ)": {"highest_filled": -9.09, "lowest_empty": -1.75}}}}, "precursor_on_the_clean_surfaces": {"NH-covered TaN": {"cell": "0.89 nm², 108 atoms before the gas, 3×3 k-points and 540 eV", "doubts": ["Some of these results are doubtful; see the notes after them."], "whole_molecule": {"held_by": "its charge, as an ion, with 6 hydrogen bonds between its Cl and the face's H", "shortest_distances_Å": {"its Cl to the face's H": 2.52}, "its_most_stretched_bond": "Mo–Cl, by 3%", "bader_charge_of_the_bound_molecule_e": -0.85, "binding_energy_eV": {"r²SCAN+rVV10": -2.55, "rev-vdW-DF2": -1.9, "optB88-vdW": -2.11, "spread": "0.65 eV (25%)"}, "vibrations": "calculated", "desorption": {"log10_prefactor_per_second_at_400_C": 16.4, "log10_rate_constant_per_second": {"r²SCAN+rVV10": [-6.8, -1.6, 1.7], "rev-vdW-DF2": [-0.6, 3.3, 5.6], "optB88-vdW": [-2.6, 1.7, 4.3], "spread": [6.2, 4.9, 3.9]}}}, "fastest_reaction_by_r²SCAN+rVV10_at_400_C": {"equation": "N–H* + MoOCl₄ → N–MoOCl₃* + HCl", "sort": "exchange of its Cl with the face's N–H", "lengths_at_its_top_Å": {"N–H, parting": 1.59, "H–Cl, forming": 1.47, "Mo–N, forming": 2.1}, "barrier_eV": {"r²SCAN+rVV10": 2.54, "rev-vdW-DF2": 2.16, "optB88-vdW": 2.26, "spread": "0.38 eV (15%)"}, "top_eV": {"r²SCAN+rVV10": -0.01, "rev-vdW-DF2": 0.26, "optB88-vdW": 0.15, "spread": "0.27 eV"}, "reaction_energy_with_the_by_product_in_the_gas_eV": {"r²SCAN+rVV10": -1.41, "rev-vdW-DF2": -1.14, "optB88-vdW": -1.25, "spread": "0.27 eV (19%)"}, "desorption_barrier_of_the_by_product_eV": {"r²SCAN+rVV10": 0.46, "rev-vdW-DF2": 0.42, "optB88-vdW": 0.47, "spread": "0.05 eV (11%)"}, "vibrations": "calculated", "log10_prefactor_per_second_at_400_C": 12.1}, "note_on_the_rates": "They take the molecule to wait as the bound ion, whose coverage isn't known. An empty site's rate, which is an upper limit, has a log10 of 0.0 at 400 °C in r²SCAN+rVV10.", "log10_rate_of_the_fastest_reaction_per_site_per_second": {"r²SCAN+rVV10": [-10.8, -5.7, -2.5], "rev-vdW-DF2": [-7.2, -3.0, -1.7], "optB88-vdW": [-8.1, -3.6, -1.2], "spread": [3.6, 2.7, 1.3]}, "other_reactions": [{"equation": "N–H* + MoOCl₄ → N–MoCl₄(OH)*", "notes_on_the_results": {"doubts": ["It rises to its products, with no saddle.", "At 400 °C its product mostly falls back."]}}], "notes_on_the_results": {"doubts": ["The bound molecule is an ion, with a Bader charge of -0.8 e and no bond to the face. Its periodic images repel it, so a lone one would bind more strongly."]}}, "SiO₂": {"cell": "1.45 nm², 101 atoms before the gas, 1×1 k-points and 540 eV", "whole_molecule": {"held_by": "1 bond between its Mo and the face's O and 1 hydrogen bond between its Cl and the face's H", "shortest_distances_Å": {"its Mo to the face's O": 2.42, "its Cl to the face's H": 2.36}, "its_most_stretched_bond": "Mo–Cl, by 4%", "bader_charge_of_the_bound_molecule_e": -0.02, "binding_energy_eV": {"r²SCAN+rVV10": -0.96, "rev-vdW-DF2": -0.78, "optB88-vdW": -0.95, "HSE06-D3(BJ)": -0.97, "ωB97M-V": -0.99, "spread": "0.21 eV (22%)"}, "vibrations": "calculated", "desorption": {"log10_prefactor_per_second_at_400_C": 17.2, "log10_rate_constant_per_second": {"r²SCAN+rVV10": [9.2, 11.0, 12.1], "rev-vdW-DF2": [10.9, 12.3, 13.2], "optB88-vdW": [9.3, 11.0, 12.1], "HSE06-D3(BJ)": [9.0, 10.9, 12.0], "ωB97M-V": [8.9, 10.7, 11.9], "spread": [2.0, 1.6, 1.3]}}}, "fastest_reaction_by_r²SCAN+rVV10_at_400_C": {"equation": "O–H* + MoOCl₄ → O–MoOCl₃* + HCl", "doubts": ["Some of these results are doubtful; see the notes after them."], "sort": "exchange of its Cl with the face's O–H", "lengths_at_its_top_Å": {"O–Mo, forming": 3.18}, "barrier_eV": {"r²SCAN+rVV10": 0.66, "rev-vdW-DF2": 0.58, "optB88-vdW": 0.61, "HSE06-D3(BJ)": 0.63, "ωB97M-V": 0.68, "spread": "0.10 eV (15%)"}, "top_eV": {"r²SCAN+rVV10": -0.3, "rev-vdW-DF2": -0.2, "optB88-vdW": -0.33, "HSE06-D3(BJ)": -0.34, "ωB97M-V": -0.31, "spread": "0.14 eV (47%)"}, "reaction_energy_with_the_by_product_in_the_gas_eV": {"r²SCAN+rVV10": 0.03, "rev-vdW-DF2": 0.08, "optB88-vdW": -0.03, "HSE06-D3(BJ)": -0.04, "ωB97M-V": -0.06, "spread": "0.14 eV"}, "the_same_with_the_product_settled_to_a_lower_form_which_the_rates_do_not_use_eV": {"r²SCAN+rVV10": -0.5, "rev-vdW-DF2": -0.35, "optB88-vdW": -0.5, "HSE06-D3(BJ)": -0.54, "ωB97M-V": -0.63, "spread": "0.28 eV (56%)"}, "desorption_barrier_of_the_by_product_eV": {"r²SCAN+rVV10": 0.5, "rev-vdW-DF2": 0.4, "optB88-vdW": 0.44, "HSE06-D3(BJ)": 0.42, "ωB97M-V": 0.36, "spread": "0.14 eV (28%)"}, "vibrations": "calculated", "log10_prefactor_per_second_at_400_C": 13.0, "notes_on_the_results": {"doubts": ["Its top is that of an earlier step, on the one way that DFT traced back from its path's start, and another way might be lower."]}}, "log10_rate_of_the_fastest_reaction_per_site_per_second": {"r²SCAN+rVV10": [1.4, 1.0, 0.8], "rev-vdW-DF2": [0.5, 0.3, 0.2], "optB88-vdW": [1.8, 1.3, 1.0], "HSE06-D3(BJ)": [1.9, 1.4, 1.1], "ωB97M-V": [1.6, 1.1, 0.9], "spread": [1.4, 1.1, 0.9]}, "other_reactions": [{"equation": "O–H* + MoOCl₄ → O–MoCl₄(OH)*", "doubts": ["Some of these results are doubtful; see the notes after them."], "r²SCAN+rVV10": {"top_eV": -0.11}, "notes_on_the_results": {"doubts": ["At 400 °C its product mostly falls back.", "Its product is only a shoulder just past the saddle, and no settled form of it was found."]}}]}}, "co_reactant_on_the_clean_surface": {"NH-covered TaN": {"cell": "0.89 nm², 108 atoms before the gas, 3×3 k-points and 510 eV", "whole_molecule": {"held_by": "no bond or hydrogen bond, going by distances", "shortest_distances_Å": {"its H to the face's H": 2.27}, "bader_charge_of_the_bound_molecule_e": 0.0, "binding_energy_eV": {"r²SCAN+rVV10": -0.06, "rev-vdW-DF2": -0.05, "optB88-vdW": -0.07, "spread": "0.02 eV"}, "vibrations": "calculated", "desorption": {"log10_prefactor_per_second_at_400_C": 12.5, "log10_rate_constant_per_second": {"r²SCAN+rVV10": ["at once", 12.9, 12.9], "rev-vdW-DF2": ["at once", 13.0, 12.9], "optB88-vdW": [12.9, 12.8, 12.8], "spread": [null, 0.2, 0.1]}}}, "reactions": "None was found, of the sorts that are searched."}}, "co_reactant_on_what_the_precursor_leaves_at_250_C": {"SiO₂": {"the_fragment": "It's the product of O–H* + MoOCl₄ → O–MoOCl₃* + HCl. The fragment is taken as given. By r²SCAN+rVV10 at 250 °C and 10 Pa it forms at 10^1.4 s⁻¹ for each site. That first reaction has doubts of its own. An atom that is called the face's may be the fragment's.", "cell": "1.45 nm², 105 atoms before the gas, 1×1 k-points and 540 eV", "whole_molecule": {"held_by": "no bond or hydrogen bond, going by distances", "shortest_distances_Å": {"its H to the face's Cl": 3.47}, "bader_charge_of_the_bound_molecule_e": 0.0, "binding_energy_eV": {"r²SCAN+rVV10": -0.02, "rev-vdW-DF2": -0.02, "optB88-vdW": -0.03, "HSE06-D3(BJ)": -0.04, "ωB97M-V": -0.03, "spread": "0.02 eV"}, "vibrations": "calculated", "desorption": {"log10_prefactor_per_second_at_400_C": 11.1, "log10_rate_constant_per_second": {"r²SCAN+rVV10": [12.0, 11.8, 11.6], "rev-vdW-DF2": [11.9, 11.8, 11.6], "optB88-vdW": [11.9, 11.7, 11.6], "HSE06-D3(BJ)": [11.8, 11.7, 11.5], "ωB97M-V": [11.9, 11.7, 11.6], "spread": [0.2, 0.1, 0.1]}}}, "fastest_reaction_by_r²SCAN+rVV10_at_400_C": {"equation": "MoOCl₃* + H₂ → MoHOCl₂* + HCl", "sort": "transfer of its hydrogen to the fragment's Cl", "lengths_at_its_top_Å": {"H–H, parting": 0.79, "H–Cl, forming": 2.05, "Mo–H, forming": 2.06}, "barrier_eV": {"r²SCAN+rVV10": 1.24, "rev-vdW-DF2": 1.26, "optB88-vdW": 1.28, "HSE06-D3(BJ)": 1.26, "ωB97M-V": 1.21, "spread": "0.07 eV (6%)"}, "top_eV": {"r²SCAN+rVV10": 1.21, "rev-vdW-DF2": 1.24, "optB88-vdW": 1.25, "HSE06-D3(BJ)": 1.22, "ωB97M-V": 1.18, "spread": "0.07 eV (6%)"}, "reaction_energy_with_the_by_product_in_the_gas_eV": {"r²SCAN+rVV10": 1.04, "rev-vdW-DF2": 1.02, "optB88-vdW": 1.09, "HSE06-D3(BJ)": 0.84, "ωB97M-V": 0.74, "spread": "0.35 eV (34%)"}, "desorption_barrier_of_the_by_product_eV": {"r²SCAN+rVV10": 0.39, "rev-vdW-DF2": 0.35, "optB88-vdW": 0.45, "HSE06-D3(BJ)": 0.42, "ωB97M-V": 0.39, "spread": "0.10 eV (26%)"}, "vibrations": "calculated", "log10_prefactor_per_second_at_400_C": 8.9}, "log10_rate_of_the_fastest_reaction_per_site_per_second": {"r²SCAN+rVV10": [-8.8, -6.0, -4.2], "rev-vdW-DF2": [-9.0, -6.2, -4.3], "optB88-vdW": [-9.1, -6.2, -4.4], "HSE06-D3(BJ)": [-8.8, -6.0, -4.2], "ωB97M-V": [-8.5, -5.8, -4.0], "spread": [0.6, 0.4, 0.4]}, "other_reactions": [{"equation": "MoOCl₃* + H₂ → MoHCl₃(OH)*", "r²SCAN+rVV10": {"top_eV": 2.19, "reaction_energy_eV": 1.09}, "notes_on_the_results": {"doubts": ["At 400 °C its product mostly falls back."]}}]}}, "comparison": {"about": "These are calculated steps on ideal slabs, and no forecast of whether or where a film grows, even where the methods agree. A rule that we built on such steps called 22 of 50 published cases of selective deposition rightly (44%), where always saying “no selectivity” gets 25. What follows comes from the same states as the rates above. The precursor's uptake is how often an empty site gains it for at least a second. Where the bound molecule stays that long, every collision is assumed to count, less any that a calculated saddle before that state turns back. Otherwise it's the collisions times the chance of its likeliest reaction that leaves its central atom there. It has a range where a product can fall back or carry that atom off, or where the whole molecule, if it ignored its neighbours, would fill most sites but leaves within a second, as the further step that uses that state up takes a second or no time. Where r²SCAN+rVV10 has a by-product leave within that second, its calculated exit is the further step, and gives no range.", "log10_of_the_precursor's_uptake_on_NH-covered TaN_over_that_on_SiO₂": {"r²SCAN+rVV10": [2.7, 3.1, "-0.9 to 3.3"], "rev-vdW-DF2": [3.6, "-2.4 to 3.8"], "optB88-vdW": [2.4, "-2.5 to 2.8", "-2.1 to -0.9"]}, "at_400_C": "By r²SCAN+rVV10, on NH-covered TaN the precursor binds by 2.5 eV and stays, and is assumed to be taken up at every collision, which is an upper limit, as any barrier on its way in is left out. On NH-covered TaN it has no bond, and is held only as an ion (-0.8 e), so that binding probably weakens as more arrive, and no hybrid checked it. On SiO₂ the precursor is taken up by reacting (O–H* + MoOCl₄ → O–MoOCl₃* + HCl), at about 10^1 s⁻¹. On SiO₂ that reaction may have an easier way than the one that is given, so the rate may be too low. Its calculated uptake is at least tenfold faster on NH-covered TaN by r²SCAN+rVV10, but left undecided between the two by rev-vdW-DF2 and optB88-vdW. It's over 1 s⁻¹ on both by r²SCAN+rVV10."}, "run_times": {"about": "Measured hours of all the calculations that this pair draws on, most of which other records share. A card is a GPU.", "programs": ["dft", "dft", "PET-MAD-S 1.6.0", "simple-dftd3 1.7"], "r²SCAN+rVV10": {"core_hours": 3482.27}, "rev-vdW-DF2": {"core_hours": 91.13}, "optB88-vdW": {"core_hours": 92.73}, "HSE06-D3(BJ)": {"core_hours": 8.16, "card_hours": 0.06}, "ωB97M-V": {"core_hours": 15.48, "card_hours": 0.13}, "searches, and other runs": {"core_hours": 243.79, "card_hours": 0.09}}}